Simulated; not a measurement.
{"formula": "Ti5CuZn4", "space_group": "Pmma", "property": "relaxed structure and formation energy", "method": {"name": "r²SCAN", "program": "dft", "known_error": "On alloys and other crystals with few anions or none in our tests, it missed measured formation enthalpies by 0.05 eV per atom and volumes by 1.5% on average. Its competing phases and elements may have used any of our builds. Put on one zero, their energies agreed within 0.13 meV per atom in nine of ten, but about one magnetic run in fifty ended in another state."}, "notes": ["A learned potential took the relaxation's first steps, and DFT finished it. No distortion of lower symmetry was looked for, except any that an order of spins or orbitals brings, so the crystal may be unstable against one.", "The hull is built from a list of measured and predicted phases of these elements, in the same method. Most of those were relaxed by a learned potential and then loosely by DFT, which in a few left the potential's cell as it was.", "In our tests the cohesive energies of 22 transition metals missed by 0.4 eV per atom on average, and a compound carries its elements' errors in proportion.", "The states at the Fermi level are averaged over about 0.1 eV.", "A label such as Ti1 counts that element's sites, in the structure's order.", "The formation energy is relative to ω-Ti (lower in r²SCAN than its usual form), fcc Cu and hcp Zn.", "Our list of phases has no other structure of this formula, so none was compared.", "r²SCAN can give a metal moments that are too large, or that the real one lacks, and can choose the wrong order."], "caution": "Some of these results are doubtful; see the notes after them.", "structure": {"cell": {"a": 4.436, "b": 14.586, "c": 4.706}, "sites": [["Ti", "2e", 0.25, 0, 0.1809], ["Ti", "4k", 0.25, 0.2023, 0.1828], ["Ti", "4k", 0.25, 0.4055, 0.1881], ["Cu", "2f", 0.25, 0.5, 0.6686], ["Zn", "4k", 0.25, 0.1009, 0.6743], ["Zn", "4k", 0.25, 0.3042, 0.677]], "relaxed_in": "r²SCAN", "before_relaxation": {"source": "a calculated one from the Alexandria database", "space_group": "P4/mmm", "cell": {"a": 3.135, "c": 15.683}, "sites": [["Ti", "1a", 0, 0, 0], ["Ti", "2g", 0, 0, 0.2017], ["Ti", "2g", 0, 0, 0.4045], ["Cu", "1d", 0.5, 0.5, 0.5], ["Zn", "2h", 0.5, 0.5, 0.1009], ["Zn", "2h", 0.5, 0.5, 0.3028]]}}, "values": {"formation_energy_eV_per_atom": -0.208, "energy_above_hull_meV_per_atom": 31, "cohesive_energy_eV_per_atom": 3.53, "band_gap_eV": 0.0, "states_at_fermi_level_per_eV_per_atom": 0.64, "unenhanced_sommerfeld_coefficient_mJ_per_K2_per_mol_of_atoms": 1.51, "density_g_per_cm3": 6.16, "volume_Å3_per_atom": 15.23, "magnetic_order": "antiferromagnetic", "kind_of_order_is_decided_in_this_method": false, "net_moment_μB_per_formula_unit": 0.0, "dimensions_of_bonding": 3, "is_polar": false, "nearest_neighbours_Å": {"Ti–Cu": 2.65, "Ti–Zn": 2.73}, "neighbours": {"Ti1": "8 Zn (6 at 2.75 and 2 at 2.80 Å) and 4 Ti (2 at 2.80 and 2 at 2.95 Å) [anticuboctahedron]", "Ti2": "8 Zn (5 at 2.75, 1 at 2.76 and 2 at 2.81 Å) and 4 Ti (2 at 2.81, 1 at 2.95 and 1 at 2.96 Å) [anticuboctahedron]", "Ti3": "4 Cu (1 at 2.65, 2 at 2.70 and 1 at 2.81 Å), 4 Zn (1 at 2.73, 2 at 2.74 and 1 at 2.82 Å) and 4 Ti (1 at 2.76, 2 at 2.84 and 1 at 2.96 Å) [anticuboctahedron]", "Cu": "8 Ti (2 at 2.65, 4 at 2.70 and 2 at 2.81 Å), 2 Cu at 2.73 Å and 2 Zn at 2.86 Å [anticuboctahedron]", "Zn1": "8 Ti (6 at 2.75, 1 at 2.80 and 1 at 2.81 Å) and 4 Zn (2 at 2.76, 1 at 2.94 and 1 at 2.96 Å) [anticuboctahedron]", "Zn2": "8 Ti at 2.73 to 2.82 Å, 3 Zn (2 at 2.77 and 1 at 2.96 Å) and 1 Cu at 2.86 Å [anticuboctahedron]"}, "lowest_mixture_of_other_formulas": [{"formula": "TiZn", "space_group": "P4/mmm", "share_of_atoms": 0.8, "formation_energy_eV_per_atom": -0.263, "structure_is_by_analogy": true}, {"formula": "TiCu", "space_group": "P4/nmm", "share_of_atoms": 0.2, "formation_energy_eV_per_atom": -0.143, "structure_is_from": "the Materials Project"}], "energy_above_that_mixture_meV_per_atom": 31}, "notes_on_the_results": {"notes": ["The crystal's relaxation began in space group P4/mmm with 10 atoms in the primitive cell, and didn't keep that symmetry.", "The magnetic order is undecided, since the lowest states are too close to rank with confidence.", "Against the structure on which the magnetic orders were first compared, the lowest one's relaxation strains the crystal by up to 3.0% and shifts atoms by up to 0.37 Å."]}, "run_times": {"relaxation_and_ground_state": ["The learned potential PET-MAD, first guess at the structure, which DFT may not use (10 atoms): 12 s on 4 vCPUs (Intel Xeon).", "r²SCAN single point, 20 runs (10 atoms): from 12 s (324 k-points, light settings) to 51 s (288 k-points, spin-polarised, light settings) on 4 vCPUs (AMD EPYC), summing to 10 min.", "r²SCAN single point, 27 runs (spin-polarised): from 14 s (20 atoms, 144 k-points, light settings) to 95 s (40 atoms, 144 k-points) on 16 vCPUs (AMD EPYC), summing to 17 min.", "r²SCAN relaxation, 12 runs (spin-polarised): from 13 s (10 atoms, 288 k-points, 4 steps) to 2.8 min (40 atoms, 72 k-points, 12 steps) on 16 vCPUs (AMD EPYC), summing to 10 min.", "r²SCAN single point, 8 runs (20 atoms, spin-polarised, light settings): from 39 s (196 k-points) to 2.6 min (200 k-points) on 16 vCPUs (AMD EPYC), summing to 12 min.", "r²SCAN single point, 4 runs (10 atoms, spin-polarised, light settings): from 2.6 min (288 k-points) to 7.4 min (392 k-points) on 4 vCPUs (AMD EPYC), summing to 17 min.", "r²SCAN single point with band energies (40 atoms, 144 k-points, bands at 102 k-points, spin-polarised): 3.5 min on 16 vCPUs (AMD EPYC).", "Together these used 13 vCPU-hours."]}}